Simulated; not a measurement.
{"formula": "C9H12N2O3", "space_group": "P-1", "property": "Bader charges", "method": {"name": "r²SCAN+rVV10, with Bader's analysis of the density", "program": "our DFT code", "known_error": "In our tests on over 100 crystals, our DFT code's and VASP's mean charges of an element differed by 0.01 e in the median, and by about 0.3 e at most, in perchlorates, where our DFT code's match a calculation with all the electrons."}, "notes": ["Sites are numbered by element in the order of the structure's list, and are given only where an element's atoms differ by 0.05 e or more.", "A Bader charge is not an oxidation state: in a salt it's usually smaller, and in an alloy it also counts how the atoms share the space.", "Our own script averages the atoms' charges, and gives any maximum of the density on a bond between two like atoms of a non-metal or metalloid to those atoms.", "The remaining notes are on the crystal's structure and ground state.", "In a crystal of molecules, the gap in r²SCAN+rVV10 was typically 35 to 45% narrower than by G₀W₀ in our tests."], "values": {"mean_charges_e": {"C": 0.51, "H": 0.15, "O": -1.25, "N": -1.31}, "charges_of_unlike_sites_e": {"C1": -0.04, "C2": 1.49, "C3": 0.38, "C4": -0.04, "C5": 0.4, "C6": -0.01, "C7": 0.4, "C8": 0.34, "C9": 1.66, "H1": 0.08, "H2": 0.06, "H3": 0.07, "H4": 0.06, "H5": 0.49, "H6": 0.07, "H7": 0.08, "H8": 0.06, "H9": 0.08, "H10": 0.05, "H11": 0.66, "H12": 0.05}, "mean_basin_volumes_Å3": {"C": 8.6, "H": 5.6, "O": 16.9, "N": 12.2}}, "structure": {"cell": {"a": 7.52, "b": 7.898, "c": 8.125, "alpha": 86.3, "beta": 72.68, "gamma": 72.21}, "sites": [["C", "2i", 0.0407, 0.1392, 0.217], ["C", "2i", 0.0464, 0.815, 0.2806], ["C", "2i", 0.1063, 0.9575, 0.1799], ["C", "2i", 0.1533, 0.2195, 0.0843], ["C", "2i", 0.2024, 0.2774, 0.5004], ["C", "2i", 0.2604, 0.3973, 0.6005], ["C", "2i", 0.2828, 0.0844, 0.9688], ["C", "2i", 0.3529, 0.76, 0.9269], ["C", "2i", 0.4619, 0.3222, 0.6206], ["H", "2i", 0.073, 0.797, 0.6693], ["H", "2i", 0.0888, 0.359, 0.4467], ["H", "2i", 0.1458, 0.3584, 0.0751], ["H", "2i", 0.1545, 0.4346, 0.7275], ["H", "2i", 0.2209, 0.0157, 0.5913], ["H", "2i", 0.2586, 0.5217, 0.5323], ["H", "2i", 0.256, 0.678, 0.9519], ["H", "2i", 0.3261, 0.2088, 0.3934], ["H", "2i", 0.3931, 0.0873, 0.8491], ["H", "2i", 0.3888, 0.7899, 0.7904], ["H", "2i", 0.3696, 0.6311, 0.2576], ["H", "2i", 0.4863, 0.6871, 0.9591], ["O", "2i", 0.1567, 0.6571, 0.2656], ["O", "2i", 0.4099, 0.8008, 0.468], ["O", "2i", 0.4878, 0.4081, 0.7413], ["N", "2i", 0.1327, 0.1429, 0.607], ["N", "2i", 0.2549, 0.9266, 0.0265]], "relaxed_in": "r²SCAN+rVV10", "starting_structure": "a measured one from the Crystallography Open Database"}, "ground_state": {"method": "r²SCAN+rVV10", "program": "our DFT code", "energy_above_hull_meV_per_atom": 158, "magnetic_order": "none"}, "notes_on_the_results": {"notes": ["The remaining notes are on the crystal's structure and ground state.", "Its volume ends 9% smaller than in the measured structure from which it began. The calculation leaves out thermal and zero-point expansion."]}, "run_times": {"this_property": ["Our DFT code, r²SCAN+rVV10 single point with Bader charges (52 atoms, 96 k-points): 30 s on 16 vCPUs (AMD EPYC)."]}}